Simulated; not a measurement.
{"material": "amorphous SiO₂/largely crystalline HfO₂ with an oxide layer of 75% Sc and 25% Mg", "family": "dipole layers between amorphous silica and largely crystalline hafnia", "design": {"dopant": "Mg", "codopant": "Sc", "share": 75}, "added_cations_1e14_per_cm2": {"Mg": 1.81, "Sc": 5.44}, "method": "Learned potentials made this structure. NEP89 quenched the two films, and PET-MAD relaxed them, and then, with every mass set to 25 u, melted the middle of the stack at 5000 K, held it at 3200 K for 4.5 ps, cooled it to 1400 K in 9 ps and then to 100 K, and relaxed it. r²SCAN at 500 eV (PAW, Γ point, dipole correction) then relaxed it for up to 12 steps, towards 0.12 eV/Å. Atoms tagged 0 stayed where the potentials put them, and those tagged 2 moved as one body. The undoped stacks' and crystalline oxides' values were calculated beforehand in the DFT code, with the same PAW files. A threshold shift is the vacuum step of a blank, which is the same stack with a layer of HfO₂, less this stack's.", "check_against_measurements": "This method missed its check: for six elements, differences between mean shifts were 0.32 V off, where 0.25 was allowed and predicting no change gives 0.44. That supports a large change's direction, and not its size. The other quantities are unchecked. Measured with Sc alone, in other stacks: −0.05 V for a whole film of its oxide, with fixed charge taken out (Adachi et al., ECS Transactions 11(4), 157, 2007).", "limits": "There is no silicon channel, gate metal or fixed charge, and the layer was put at the interface by hand. The potentials have no explicit long-range electrostatics. PET-MAD's energies favour large dipoles more than r²SCAN's do, so it probably exaggerates differences between layers. The slab's free faces can set its gap. The melt's height is fixed by an assumed volume for each oxide, which the added thickness mostly repeats.", "note": "This is one small glass. Its step scatters from glass to glass by 0.6 to 1.2 V, depending on the layer, so only the mean of many is a prediction. A state's shares are as the DFT code divides it among the atoms, and another division would give other shares.", "zero_of_the_shifts": "The blank only adds HfO₂ to HfO₂, which should shift nothing, yet its vacuum step lies 0.26 ± 0.05 V from that of the stack with no layer, for an unknown cause. So the zero of these shifts is unsure by about that much, and those from the blank were mostly more negative than the measured ones. This layer's mean shift is negative from the blank and positive from the stack with no layer, so the calculation doesn't show which way it moves a threshold.", "threshold_shift_of_all_cells_V": {"mean": -0.183, "standard_error": 0.07, "cells": 128, "mean_from_the_stack_with_no_layer": 0.082}, "r2SCAN": {"vacuum_step_hafnia_less_silica_eV": -1.215, "slab_gap_eV": 4.403, "highest_filled_state_shares": {"O": 0.95, "Si": 0.0, "Hf": 0.04, "Sc": 0.0, "Mg": 0.0}, "lowest_empty_state_shares": {"O": 0.27, "Si": 0.02, "Hf": 0.04, "Sc": 0.66, "Mg": 0.02}, "threshold_shift_V": -0.607, "largest_force_left_eV_per_angstrom": 0.113, "dopants": {"Mg": {"effective_coordination_number": 4.16, "oxygen_bond_angstrom": 2.025, "share_of_its_oxygens_on_Si": 0.78, "share_of_its_oxygens_on_Hf": 0.11}, "Sc": {"effective_coordination_number": 4.28, "oxygen_bond_angstrom": 2.031, "share_of_its_oxygens_on_Si": 0.61, "share_of_its_oxygens_on_Hf": 0.43}}, "Si_O_Si_bridges": 38, "oxygens_on_one_Si": 20, "O_O_bonds": 0}, "structure_from_the_learned_potentials": {"cell_angstrom": [10.5, 10.5, 29.0], "elements": "O O Si O O O O O O Si Si Si Si O O Si O Si O O O Si Si O O Si O O Si O O O O Si O Si Si O O Si O O O O O O O O Si O O O Si O O O O Si Si Si Si O Si Si O O O O O Si O O Hf O O Hf O Hf Hf O O O Hf Hf O O Hf O Hf O Hf O O O Hf O Hf O O O O O Hf O O O O O O O O O O O O O O O O Hf O O Hf Hf O O O Hf O O Hf Hf O O O Hf O O Hf Hf O Hf Hf Hf O O O Sc Sc Mg O Sc O Sc O Sc Sc O O O O Mg O", "tags": "1100100101001000111011101110101010011110011010010110010101100001001110102121212121212111222222121111122122221112111121111112112222112222122121221111111111111111111", "positions_angstrom": [[9.769, 2.133, 10.533], [4.267, 8.499, 10.113], [0.344, 5.976, 6.415], [9.718, 9.804, 5.604], [2.525, 4.221, 12.003], [4.152, 6.838, 8.102], [7.251, 0.693, 5.488], [7.896, 4.521, 11.742], [0.529, 8.757, 7.722], [6.245, 9.724, 13.064], [0.458, 9.596, 9.094], [3.5, 6.407, 6.675], [2.246, 5.165, 10.679], [6.832, 5.11, 6.965], [0.654, 3.058, 8.147], [5.507, 4.121, 6.834], [7.038, 0.008, 9.911], [8.112, 7.661, 12.451], [8.005, 5.553, 9.402], [6.113, 8.684, 8.108], [1.852, 2.21, 10.457], [4.671, 3.876, 9.798], [7.049, 5.469, 10.727], [4.323, 5.068, 6.218], [7.671, 9.232, 12.371], [3.785, 8.609, 13.747], [3.859, 10.056, 14.487], [5.189, 3.599, 8.342], [0.545, 2.078, 9.478], [5.562, 2.706, 5.962], [0.741, 5.052, 10.157], [8.28, 10.356, 7.691], [1.722, 9.061, 10.012], [6.818, 10.139, 8.374], [4.544, 0.043, 5.572], [2.172, 2.636, 11.992], [3.158, 3.048, 16.976], [5.878, 2.701, 13.151], [9.692, 9.44, 10.068], [5.759, 1.071, 6.125], [3.595, 9.379, 7.722], [1.754, 2.959, 17.904], [4.856, 2.526, 10.664], [9.48, 6.137, 7.345], [2.865, 8.816, 12.411], [8.721, 3.647, 7.695], [3.735, 7.748, 5.713], [0.676, 10.392, 17.488], [0.486, 8.895, 6.088], [1.178, 10.125, 14.836], [9.683, 7.395, 12.173], [1.92, 6.02, 6.893], [4.563, 8.34, 8.526], [5.33, 8.404, 13.177], [1.916, 9.595, 5.644], [3.224, 4.512, 9.58], [0.292, 7.362, 5.519], [2.83, 8.291, 10.876], [5.004, 1.863, 12.133], [8.717, 0.44, 6.22], [3.476, 9.358, 6.094], [0.119, 4.393, 5.936], [10.071, 3.192, 6.931], [0.116, 10.469, 15.909], [9.642, 1.796, 6.218], [0.574, 0.648, 8.718], [8.252, 8.255, 17.74], [1.052, 2.188, 13.06], [3.427, 1.764, 12.625], [8.234, 5.179, 7.832], [5.572, 0.353, 12.142], [5.866, 0.78, 7.721], [6.593, 5.894, 21.985], [8.284, 5.679, 17.916], [4.844, 7.008, 21.694], [6.656, 6.941, 18.187], [6.591, 4.521, 23.457], [4.925, 4.448, 19.373], [1.345, 3.231, 23.085], [10.052, 1.557, 15.992], [3.095, 4.522, 23.456], [8.341, 0.476, 17.965], [8.344, 8.481, 23.081], [6.66, 1.719, 18.174], [1.346, 9.736, 21.499], [3.039, 0.436, 19.881], [8.386, 4.276, 19.396], [9.125, 9.878, 15.492], [3.092, 5.894, 21.983], [3.093, 9.771, 23.457], [10.094, 0.648, 21.981], [10.094, 4.524, 23.458], [3.094, 2.081, 23.512], [6.594, 7.33, 23.51], [1.432, 9.646, 19.329], [1.345, 4.485, 21.502], [9.971, 6.868, 17.915], [10.031, 5.692, 19.837], [6.577, 3.197, 19.551], [8.396, 2.904, 17.861], [1.116, 5.832, 17.798], [8.342, 4.486, 21.502], [8.344, 3.23, 23.085], [10.128, 0.464, 19.821], [10.094, 2.082, 23.509], [3.093, 7.33, 23.508], [4.844, 1.759, 21.695], [10.094, 7.333, 23.509], [5.028, 5.752, 17.846], [5.214, 0.149, 17.68], [6.126, 7.464, 16.302], [8.342, 9.735, 21.497], [10.273, 8.418, 19.25], [6.371, 8.477, 19.423], [6.586, 1.811, 16.086], [3.072, 8.598, 18.887], [8.343, 7.01, 21.694], [4.45, 2.927, 18.052], [8.684, 1.117, 12.942], [8.202, 1.278, 14.914], [3.102, 5.208, 19.851], [6.617, 0.458, 19.859], [10.063, 1.748, 18.142], [6.593, 0.645, 21.985], [6.606, 5.674, 19.884], [10.203, 3.205, 19.525], [10.093, 9.774, 23.451], [1.345, 8.481, 23.081], [4.843, 9.732, 21.5], [1.345, 1.762, 21.694], [8.332, 9.566, 19.352], [1.273, 4.555, 19.266], [4.845, 4.483, 21.5], [6.594, 2.08, 23.511], [6.594, 9.772, 23.456], [4.844, 8.478, 23.084], [5.645, 5.172, 14.671], [8.343, 1.761, 21.694], [3.093, 0.645, 21.986], [4.466, 6.055, 15.833], [1.343, 7.01, 21.693], [4.658, 9.713, 19.375], [10.093, 5.896, 21.986], [4.845, 3.23, 23.083], [7.165, 6.955, 11.335], [3.432, 7.369, 14.703], [3.27, 4.474, 16.227], [6.947, 4.235, 13.676], [7.995, 8.184, 15.658], [9.988, 6.395, 14.111], [2.573, 6.696, 11.011], [8.626, 0.277, 10.969], [8.492, 3.235, 14.378], [9.692, 2.887, 12.694], [9.774, 7.125, 15.899], [9.781, 5.636, 11.222], [4.979, 0.602, 15.782], [7.952, 7.018, 13.93], [5.545, 5.043, 10.527], [3.305, 1.821, 15.898], [10.27, 4.859, 12.917], [2.38, 0.962, 14.266], [6.659, 10.231, 14.562]]}, "structure_after_r2SCAN": {"cell_angstrom": [10.5, 10.5, 29.0], "elements": "O O Si O O O O O O Si Si Si Si O O Si O Si O O O Si Si O O Si O O Si O O O O Si O Si Si O O Si O O O O O O O O Si O O O Si O O O O Si Si Si Si O Si Si O O O O O Si O O Hf O O Hf O Hf Hf O O O Hf Hf O O Hf O Hf O Hf O O O Hf O Hf O O O O O Hf O O O O O O O O O O O O O O O O Hf O O Hf Hf O O O Hf O O Hf Hf O O O Hf O O Hf Hf O Hf Hf Hf O O O Sc Sc Mg O Sc O Sc O Sc Sc O O O O Mg O", "tags": "1100100101001000111011101110101010011110011010010110010101100001001110102121212121212111222222121111122122221112111121111112112222112222122121221111111111111111111", "positions_angstrom": [[9.682, 2.138, 10.483], [4.274, 8.519, 10.112], [0.344, 5.976, 6.415], [9.718, 9.804, 5.604], [2.373, 4.319, 11.954], [4.152, 6.838, 8.102], [7.251, 0.693, 5.488], [7.719, 4.592, 11.708], [0.529, 8.757, 7.722], [5.994, 9.815, 12.994], [0.458, 9.596, 9.094], [3.5, 6.407, 6.675], [2.142, 5.231, 10.604], [6.832, 5.11, 6.965], [0.654, 3.058, 8.147], [5.507, 4.121, 6.834], [7.021, 0.011, 9.911], [7.887, 7.732, 12.428], [7.955, 5.578, 9.383], [6.113, 8.684, 8.108], [1.761, 2.254, 10.468], [4.565, 3.94, 9.747], [6.927, 5.54, 10.657], [4.323, 5.068, 6.218], [7.448, 9.302, 12.385], [3.535, 8.713, 13.708], [3.534, 10.16, 14.433], [5.189, 3.599, 8.342], [0.486, 2.078, 9.467], [5.562, 2.706, 5.962], [0.622, 5.206, 10.107], [8.28, 10.356, 7.691], [1.738, 9.065, 9.934], [6.818, 10.139, 8.374], [4.544, 0.043, 5.572], [2.014, 2.743, 11.989], [2.749, 3.19, 16.866], [5.768, 2.692, 13.162], [9.693, 9.46, 10.078], [5.759, 1.071, 6.125], [3.595, 9.379, 7.722], [1.347, 3.099, 17.791], [4.727, 2.64, 10.681], [9.48, 6.137, 7.345], [2.698, 8.893, 12.329], [8.721, 3.647, 7.695], [3.735, 7.748, 5.713], [0.295, 10.553, 17.384], [0.486, 8.895, 6.088], [0.782, 10.262, 14.713], [9.474, 7.52, 12.218], [1.92, 6.02, 6.893], [4.563, 8.34, 8.526], [5.095, 8.494, 13.182], [1.916, 9.595, 5.644], [3.101, 4.53, 9.505], [0.292, 7.362, 5.519], [2.815, 8.317, 10.828], [4.832, 1.936, 12.126], [8.717, 0.44, 6.22], [3.476, 9.358, 6.094], [0.119, 4.393, 5.936], [10.071, 3.192, 6.931], [-0.258, 10.613, 15.808], [9.642, 1.796, 6.218], [0.574, 0.648, 8.718], [7.853, 8.415, 17.639], [0.851, 2.328, 13.018], [3.264, 1.9, 12.656], [8.234, 5.179, 7.832], [5.316, 0.4, 12.027], [5.866, 0.78, 7.721], [6.17, 6.06, 21.865], [7.875, 5.842, 17.797], [4.422, 7.174, 21.574], [6.25, 7.104, 18.069], [6.169, 4.687, 23.337], [4.505, 4.618, 19.259], [0.923, 3.396, 22.965], [9.695, 1.707, 15.886], [2.672, 4.688, 23.336], [7.934, 0.639, 17.842], [7.922, 8.647, 22.96], [6.26, 1.896, 18.066], [0.924, 9.902, 21.378], [2.628, 0.614, 19.759], [7.974, 4.444, 19.276], [8.743, 10.033, 15.412], [2.67, 6.06, 21.862], [2.671, 9.937, 23.337], [9.672, 0.814, 21.861], [9.671, 4.69, 23.337], [2.672, 2.246, 23.391], [6.172, 7.496, 23.39], [1.037, 9.808, 19.224], [0.923, 4.651, 21.381], [9.574, 7.025, 17.84], [9.616, 5.859, 19.722], [6.165, 3.375, 19.431], [8.001, 3.068, 17.755], [0.683, 5.94, 17.664], [7.92, 4.652, 21.382], [7.922, 3.396, 22.964], [9.71, 0.633, 19.702], [9.672, 2.248, 23.389], [2.671, 7.496, 23.387], [4.422, 1.925, 21.574], [9.672, 7.499, 23.388], [4.611, 5.926, 17.74], [4.818, 0.328, 17.556], [5.776, 7.574, 16.162], [7.92, 9.901, 21.377], [9.876, 8.588, 19.15], [5.943, 8.653, 19.284], [6.226, 2.006, 15.988], [2.669, 8.755, 18.801], [7.921, 7.176, 21.573], [4.032, 3.098, 17.95], [8.468, 1.246, 12.887], [7.845, 1.452, 14.816], [2.683, 5.376, 19.726], [6.203, 0.634, 19.743], [9.67, 1.915, 18.032], [6.171, 0.811, 21.864], [6.188, 5.849, 19.765], [9.791, 3.372, 19.416], [9.671, 9.94, 23.33], [0.923, 8.647, 22.961], [4.421, 9.898, 21.38], [0.923, 1.928, 21.574], [7.924, 9.743, 19.23], [0.866, 4.698, 19.145], [4.422, 4.649, 21.379], [6.172, 2.246, 23.39], [6.172, 9.938, 23.336], [4.422, 8.644, 22.963], [5.308, 5.221, 14.606], [7.921, 1.927, 21.573], [2.671, 0.811, 21.865], [4.115, 6.143, 15.728], [0.921, 7.176, 21.572], [4.246, 9.891, 19.251], [9.67, 6.062, 21.865], [4.422, 3.395, 22.963], [7.042, 7.04, 11.226], [3.105, 7.483, 14.635], [2.862, 4.606, 16.103], [6.691, 4.385, 13.619], [7.649, 8.303, 15.554], [9.74, 6.484, 14.08], [2.573, 6.728, 10.957], [8.587, 0.288, 10.988], [8.245, 3.4, 14.303], [9.467, 3.013, 12.641], [9.417, 7.287, 15.826], [9.649, 5.804, 11.168], [4.636, 0.799, 15.661], [7.641, 7.02, 13.861], [5.416, 5.149, 10.441], [2.918, 1.954, 15.808], [10.083, 4.978, 12.841], [2.048, 1.053, 14.202], [6.334, 10.408, 14.47]]}, "run_times": ["melt and quench of 2 cells with the learned potential PET-MAD, 64 runs (163 atoms): 2,967 to 6,470 s each on 4 vCPUs (AMD EPYC, Intel Xeon).", "r²SCAN relaxation, 128 runs (163 atoms): 99 to 826 s each on 16 vCPUs (AMD EPYC, Intel Xeon).", "HSE06 single point, 4 runs (163 atoms): 669 to 952 s each on 16 vCPUs (Intel Xeon)."]}